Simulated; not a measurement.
{"material": "amorphous SiO₂/largely crystalline HfO₂ with an oxide layer of 75% Na and 25% Sn", "family": "dipole layers between amorphous silica and largely crystalline hafnia", "design": {"dopant": "Sn", "codopant": "Na", "share": 75}, "added_cations_1e14_per_cm2": {"Na": 5.44, "Sn": 1.81}, "method": "Learned potentials made this structure. NEP89 quenched the two films, and PET-MAD relaxed them, and then, with every mass set to 25 u, melted the middle of the stack at 5000 K, held it at 3200 K for 4.5 ps, cooled it to 1400 K in 9 ps and then to 100 K, and relaxed it. r²SCAN at 500 eV (PAW, Γ point, dipole correction) then relaxed it for up to 12 steps, towards 0.12 eV/Å. Atoms tagged 0 stayed where the potentials put them, and those tagged 2 moved as one body. The undoped stacks' and crystalline oxides' values were calculated beforehand in the DFT code, with the same PAW files. A threshold shift is the vacuum step of a blank, which is the same stack with a layer of HfO₂, less this stack's.", "check_against_measurements": "This method missed its check: for six elements, differences between mean shifts were 0.32 V off, where 0.25 was allowed and predicting no change gives 0.44. That supports a large change's direction, and not its size. The other quantities are unchecked. No measured shift was compared for Na. No measured shift was compared for Sn.", "limits": "There is no silicon channel, gate metal or fixed charge, and the layer was put at the interface by hand. The potentials have no explicit long-range electrostatics. PET-MAD's energies favour large dipoles more than r²SCAN's do, so it probably exaggerates differences between layers. The slab's free faces can set its gap. The melt's height is fixed by an assumed volume for each oxide, which the added thickness mostly repeats.", "note": "This is one small glass. Its step scatters from glass to glass by 0.6 to 1.2 V, depending on the layer, so only the mean of many is a prediction. A state's shares are as the DFT code divides it among the atoms, and another division would give other shares.", "zero_of_the_shifts": "The blank only adds HfO₂ to HfO₂, which should shift nothing, yet its vacuum step lies 0.26 ± 0.05 V from that of the stack with no layer, for an unknown cause. So the zero of these shifts is unsure by about that much, and those from the blank were mostly more negative than the measured ones.", "threshold_shift_of_all_cells_V": {"mean": -1.238, "standard_error": 0.077, "cells": 121, "mean_from_the_stack_with_no_layer": -0.966}, "r2SCAN": {"vacuum_step_hafnia_less_silica_eV": -0.408, "slab_gap_eV": 3.38, "highest_filled_state_shares": {"O": 0.95, "Si": 0.0, "Hf": 0.04, "Na": 0.0, "Sn": 0.0}, "lowest_empty_state_shares": {"O": 0.57, "Si": 0.07, "Hf": 0.03, "Na": 0.05, "Sn": 0.29}, "threshold_shift_V": -0.543, "largest_force_left_eV_per_angstrom": 0.067, "dopants": {"Na": {"effective_coordination_number": 4.26, "oxygen_bond_angstrom": 2.391, "share_of_its_oxygens_on_Si": 0.5, "share_of_its_oxygens_on_Hf": 0.69}, "Sn": {"effective_coordination_number": 4.68, "oxygen_bond_angstrom": 2.026, "share_of_its_oxygens_on_Si": 0.44, "share_of_its_oxygens_on_Hf": 0.56}}, "Si_O_Si_bridges": 43, "oxygens_on_one_Si": 10, "O_O_bonds": 0}, "structure_from_the_learned_potentials": {"cell_angstrom": [10.5, 10.5, 28.0], "elements": "O O O O Si O O Si O O O Si O O Si O O Si O O O O O O O O O O Si O Si O Si O O Si O Si O O O O Si O Si O O Si O O Si Si Si O O Si O O O O O Si Si O Si Si O Si Si Si O O O O O O O O O O Hf Hf Hf Hf Hf O Hf O O Hf Hf O O O O O O O O Hf O O O Hf Hf O Hf O O Hf Hf O Hf O O Hf O O O O O O Hf O O Hf Hf Hf O O Hf Hf Hf O Hf O O O O O O O O O O O Na Na Sn O O Na O Na O Sn O Na Na", "tags": "010000101011000010001100101101100111011101101010101010001111111000110110212121212221211122121222221122121221111222212111122112112111222211111221111111111111111", "positions_angstrom": [[1.927, 1.31, 7.515], [8.73, 8.489, 12.837], [3.949, 4.829, 5.744], [0.362, 1.265, 5.394], [1.901, 1.433, 5.883], [4.692, 8.739, 5.26], [6.49, 4.328, 15.212], [2.369, 4.428, 5.874], [9.03, 3.795, 11.083], [0.579, 6.617, 7.318], [0.264, 6.842, 12.371], [6.609, 5.509, 14.067], [9.398, 4.539, 7.095], [5.057, 4.369, 7.945], [8.849, 8.543, 5.94], [2.846, 0.21, 5.368], [4.396, 0.027, 13.089], [0.757, 1.27, 8.632], [10.086, 7.746, 5.219], [2.122, 8.178, 5.739], [1.065, 9.153, 11.969], [6.946, 4.632, 12.698], [7.41, 8.107, 5.307], [7.438, 3.297, 8.32], [5.603, 2.253, 13.646], [5.612, 6.641, 6.554], [4.553, 7.921, 9.33], [2.619, 7.189, 11.062], [5.364, 5.053, 6.514], [8.401, 6.307, 11.414], [2.187, 2.516, 12.419], [6.166, 9.104, 7.378], [8.04, 3.655, 6.843], [1.101, 3.673, 11.862], [0.19, 5.024, 9.473], [8.62, 8.679, 9.076], [9.86, 1.13, 7.827], [1.719, 10.269, 10.999], [5.585, 2.535, 10.066], [0.53, 2.519, 9.623], [2.357, 2.89, 5.321], [8.374, 10.32, 9.295], [7.785, 4.848, 11.313], [6.804, 4.389, 6.033], [0.095, 3.772, 10.545], [1.598, 4.3, 7.33], [3.215, 9.747, 10.664], [5.981, 8.136, 6.07], [6.562, 8.783, 14.487], [1.528, 5.65, 5.12], [6.958, 10.076, 10.098], [9.491, 1.085, 6.24], [6.088, 3.72, 9.116], [8.904, 10.156, 5.788], [3.611, 9.394, 7.566], [0.962, 7.053, 5.801], [3.618, 2.813, 11.73], [9.693, 8.146, 10.202], [7.169, 8.425, 9.885], [0.975, 10.475, 9.584], [6.625, 4.886, 10.163], [8.042, 8.129, 14.355], [3.851, 8.228, 10.738], [8.875, 8.168, 7.514], [4.966, 9.235, 8.457], [0.256, 5.11, 7.833], [4.912, 8.12, 11.913], [1.675, 7.664, 12.33], [3.306, 9.262, 5.967], [9.405, 7.503, 11.694], [5.508, 10.42, 9.415], [8.444, 2.309, 6.02], [2.535, 6.666, 22.818], [3.79, 8.609, 18.039], [2.531, 1.416, 22.821], [6.879, 0.363, 11.5], [6.032, 9.106, 22.877], [9.455, 2.773, 19.09], [4.28, 1.456, 20.867], [3.666, 9.599, 15.361], [9.533, 5.294, 21.347], [4.283, 2.709, 22.451], [0.784, 7.958, 22.449], [9.504, 4.196, 17.654], [7.782, 7.959, 22.449], [1.572, 1.117, 11.85], [0.713, 6.799, 18.631], [7.756, 2.952, 17.128], [7.782, 1.458, 20.866], [0.783, 2.708, 22.45], [0.777, 1.74, 18.682], [2.533, 9.106, 22.881], [1.081, 8.312, 17.265], [0.784, 4.18, 21.061], [0.779, 1.457, 20.865], [2.533, 3.857, 22.879], [9.532, 6.663, 22.819], [7.78, 6.708, 20.864], [9.573, 0.229, 19.17], [4.626, 8.422, 13.856], [6.031, 6.665, 22.819], [9.533, 3.854, 22.872], [2.426, 0.189, 19.114], [2.535, 0.044, 21.352], [9.659, 9.538, 17.285], [6.032, 1.416, 22.821], [6.033, 5.295, 21.348], [8.832, 1.892, 14.296], [9.596, 5.503, 19.272], [7.786, 6.869, 18.824], [4.064, 1.672, 18.747], [7.782, 9.431, 21.061], [6.033, 0.045, 21.351], [9.533, 9.103, 22.872], [6.033, 3.856, 22.876], [7.859, 1.407, 18.66], [4.281, 6.706, 20.862], [5.258, 6.371, 13.934], [9.408, 8.036, 18.61], [2.452, 2.798, 19.051], [6.262, 7.972, 18.477], [4.282, 4.179, 21.062], [4.282, 7.957, 22.449], [5.114, 3.132, 18.033], [4.553, 5.805, 17.06], [7.783, 2.709, 22.45], [2.525, 9.779, 17.184], [6.096, 4.604, 17.291], [4.283, 9.429, 21.062], [2.539, 6.028, 19.111], [4.091, 1.106, 14.848], [4.453, 6.917, 18.713], [9.534, 0.044, 21.349], [0.787, 9.431, 21.062], [2.533, 5.294, 21.349], [7.782, 4.181, 21.06], [5.998, 0.642, 19.153], [7.917, 5.608, 17.265], [6.107, 5.479, 19.227], [2.434, 2.276, 14.018], [0.41, 5.64, 17.086], [9.533, 1.412, 22.822], [0.782, 6.705, 20.864], [2.567, 7.654, 13.654], [7.884, 6.49, 14.364], [8.045, 0.153, 17.126], [0.402, 1.915, 15.207], [2.516, 4.36, 17.403], [7.164, 2.275, 15.112], [0.661, 0.357, 17.01], [5.758, 1.19, 15.931], [0.627, 7.042, 15.286], [3.327, 1.176, 16.833], [5.975, 9.667, 17.04], [0.508, 3.024, 17.101], [5.222, 1.535, 11.821], [9.125, 8.564, 15.486], [4.498, 5.168, 11.885], [8.886, 0.423, 12.645]]}, "structure_after_r2SCAN": {"cell_angstrom": [10.5, 10.5, 28.0], "elements": "O O O O Si O O Si O O O Si O O Si O O Si O O O O O O O O O O Si O Si O Si O O Si O Si O O O O Si O Si O O Si O O Si Si Si O O Si O O O O O Si Si O Si Si O Si Si Si O O O O O O O O O O Hf Hf Hf Hf Hf O Hf O O Hf Hf O O O O O O O O Hf O O O Hf Hf O Hf O O Hf Hf O Hf O O Hf O O O O O O Hf O O Hf Hf Hf O O Hf Hf Hf O Hf O O O O O O O O O O O Na Na Sn O O Na O Na O Sn O Na Na", "tags": "010000101011000010001100101101100111011101101010101010001111111000110110212121212221211122121222221122121221111222212111122112112111222211111221111111111111111", "positions_angstrom": [[1.927, 1.31, 7.515], [8.709, 8.574, 12.68], [3.949, 4.829, 5.744], [0.362, 1.265, 5.394], [1.901, 1.433, 5.883], [4.692, 8.739, 5.26], [6.447, 4.466, 15.044], [2.369, 4.428, 5.874], [8.991, 3.798, 11.003], [0.579, 6.617, 7.318], [0.255, 6.884, 12.34], [6.595, 5.647, 13.926], [9.398, 4.539, 7.095], [5.057, 4.369, 7.945], [8.849, 8.543, 5.94], [2.846, 0.21, 5.368], [4.356, 0.124, 12.944], [0.757, 1.27, 8.632], [10.086, 7.746, 5.219], [2.122, 8.178, 5.739], [1.065, 9.18, 11.947], [6.933, 4.74, 12.591], [7.41, 8.107, 5.307], [7.438, 3.297, 8.32], [5.577, 2.396, 13.474], [5.612, 6.641, 6.554], [4.553, 7.906, 9.295], [2.606, 7.206, 11.017], [5.364, 5.053, 6.514], [8.456, 6.329, 11.279], [2.171, 2.568, 12.302], [6.166, 9.104, 7.378], [8.04, 3.655, 6.843], [1.062, 3.717, 11.809], [0.182, 5.052, 9.459], [8.625, 8.704, 9.06], [9.86, 1.13, 7.827], [1.703, 10.293, 10.974], [5.599, 2.542, 10.003], [0.531, 2.544, 9.586], [2.357, 2.89, 5.321], [8.365, 10.338, 9.259], [7.785, 4.898, 11.223], [6.804, 4.389, 6.033], [0.061, 3.789, 10.503], [1.598, 4.3, 7.33], [3.176, 9.759, 10.574], [5.981, 8.136, 6.07], [6.546, 8.911, 14.344], [1.528, 5.65, 5.12], [6.966, 10.088, 10.09], [9.491, 1.085, 6.24], [6.091, 3.739, 9.089], [8.904, 10.156, 5.788], [3.611, 9.394, 7.566], [0.962, 7.053, 5.801], [3.564, 2.818, 11.54], [9.743, 8.179, 10.131], [7.185, 8.437, 9.875], [0.932, 10.477, 9.573], [6.615, 4.932, 10.088], [8.023, 8.259, 14.2], [3.828, 8.251, 10.684], [8.875, 8.168, 7.514], [4.966, 9.235, 8.457], [0.256, 5.11, 7.833], [4.905, 8.218, 11.838], [1.672, 7.689, 12.288], [3.306, 9.262, 5.967], [9.419, 7.543, 11.614], [5.507, 10.419, 9.409], [8.444, 2.309, 6.02], [2.496, 6.916, 22.575], [3.722, 8.81, 17.884], [2.492, 1.666, 22.578], [6.899, 0.414, 11.461], [5.993, 9.356, 22.634], [9.426, 3.008, 18.859], [4.24, 1.706, 20.624], [3.663, 9.746, 15.212], [9.494, 5.544, 21.104], [4.244, 2.959, 22.208], [0.745, 8.208, 22.205], [9.468, 4.417, 17.418], [7.742, 8.208, 22.205], [1.528, 1.147, 11.812], [0.67, 7.013, 18.394], [7.746, 3.154, 16.892], [7.743, 1.708, 20.623], [0.744, 2.958, 22.206], [0.749, 1.98, 18.443], [2.494, 9.356, 22.637], [1.038, 8.531, 17.044], [0.745, 4.43, 20.817], [0.74, 1.707, 20.622], [2.494, 4.107, 22.635], [9.492, 6.912, 22.576], [7.741, 6.958, 20.621], [9.535, 0.46, 18.922], [4.616, 8.523, 13.774], [5.992, 6.915, 22.576], [9.494, 4.104, 22.629], [2.385, 0.424, 18.885], [2.496, 0.294, 21.109], [9.636, 9.775, 17.074], [5.993, 1.666, 22.578], [5.993, 5.545, 21.105], [8.802, 2.099, 14.076], [9.563, 5.736, 19.026], [7.751, 7.093, 18.581], [4.042, 1.89, 18.532], [7.743, 9.681, 20.818], [5.994, 0.295, 21.108], [9.494, 9.352, 22.629], [5.994, 4.106, 22.632], [7.819, 1.63, 18.423], [4.241, 6.956, 20.619], [5.237, 6.487, 13.8], [9.363, 8.264, 18.373], [2.432, 3.028, 18.774], [6.218, 8.152, 18.179], [4.243, 4.429, 20.818], [4.243, 8.207, 22.206], [5.172, 3.301, 17.859], [4.512, 5.986, 16.818], [7.744, 2.959, 22.206], [2.483, 9.977, 16.997], [6.062, 4.812, 17.094], [4.244, 9.679, 20.819], [2.494, 6.223, 18.868], [4.081, 1.252, 14.702], [4.399, 7.106, 18.476], [9.495, 0.294, 21.106], [0.747, 9.681, 20.819], [2.494, 5.544, 21.105], [7.743, 4.431, 20.817], [5.976, 0.827, 18.923], [7.879, 5.818, 17.031], [6.068, 5.704, 18.992], [2.443, 2.417, 13.893], [0.369, 5.862, 16.848], [9.494, 1.662, 22.578], [0.743, 6.955, 20.621], [2.566, 7.698, 13.604], [7.874, 6.621, 14.209], [8.027, 0.394, 16.872], [0.37, 2.113, 14.992], [2.463, 4.582, 17.097], [7.154, 2.438, 14.938], [0.642, 0.579, 16.778], [5.754, 1.356, 15.751], [0.578, 7.249, 15.1], [3.322, 1.368, 16.622], [5.948, 9.884, 16.875], [0.468, 3.243, 16.854], [5.202, 1.564, 11.716], [9.108, 8.744, 15.295], [4.463, 5.138, 11.852], [8.914, 0.526, 12.537]]}, "run_times": ["melt and quench of 2 cells with the learned potential PET-MAD, 64 runs (159 atoms): 3,221 to 5,228 s each on 4 vCPUs (AMD EPYC, Intel Xeon).", "r²SCAN relaxation, 124 runs (159 atoms): 97 to 925 s each on 16 vCPUs (AMD EPYC, Intel Xeon).", "HSE06 single point, 4 runs (159 atoms): 355 to 766 s each on 16 vCPUs (AMD EPYC, Intel Xeon)."]}